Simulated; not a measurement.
{"material": "amorphous La₀.₆B₀.₄O₁.₅ on monolayer WS₂", "family": "amorphous insulators on monolayer channels", "design": {"channel": "WS2", "host": "La", "guest": "B", "share": 0.4, "nitrogen": 0}, "what": "band alignment of amorphous La₀.₆B₀.₄O₁.₅ and monolayer WS₂, as the mean of 16 stacks", "method": "A stack is periodic, with one perfect trigonal prismatic sheet of 12 formula units between the two faces of a film of the insulator. The film was melted and quenched alone by the learned potential PET-MAD, with every mass set to 25 u, and four hydrogens on each face, which extra anions balance (two H₂O in an oxide). Restraints kept it within 21 Å, the anions apart, and each hydrogen on an anion near its face. That potential, with D3's dispersion, laid the sheet on the film and set the stack's height. Then r²SCAN+rVV10 relaxed its atoms for up to about eight steps at Γ, and r²SCAN at one other k-point lined up the sheet and the film's middle by the potentials at their atoms. The insulator's edges are medians over 6 cells of the glass alone, which PET-MAD quenched and r²SCAN relaxed. They are from PBE0 with 1/ε∞ of exact exchange, in one snapshot of PET-MAD's zero-point and 300 K vibrations. The sheet is cut from the 2H crystal, as r²SCAN+rVV10 relaxes that. Its edges are the free sheet's in HSE06, each moved as spin–orbit coupling moves r²SCAN's. The code is our DFT code, but for the crystal, the spin–orbit shifts and the glass's ε∞, which are VASP's. The optical permittivity is from r²SCAN in VASP.", "check_against_measurements": {"summary": "This method failed its check, against 20 barriers for holes by photoemission on MoS₂ and WS₂ of one or more layers. A change of insulator was 1.31 eV off (root mean square), where 0.5 was allowed and predicting no change gives 1.28. The values were 1.0 eV off, and the worst, one each of TiO₂ and ZnO, 2.5 eV. Three changes of channel on silica were 0.95 eV off, against 0.57. Six conduction edges by internal photoemission were from 0.4 eV too low to 1.4 eV too high. These figures are from before hydrogen was tethered to the anions in the melt. The channel's gap, which the barrier for electrons subtracts, is unchecked, as are the density, the permittivity and the bonds.", "properties": {}}, "caveats": ["The barriers rest on the dipoles of the film's faces, which the potential and the assumed amount of hydrogen set, and the standard errors leave that out. The potential feels no long-range field, and nothing keeps a film unpolarised. So a stack's barriers are for the film's middle, between faces whose own can differ by 2 eV. An insulator that is grown on a sheet may meet it quite differently, and its screening of the sheet's gap isn't included.", "A stack has a gap if r²SCAN gives it over 0.3 eV at its one k-point. The others are averaged in, and the mean is unsound if they are the majority.", "By our own rule, a cell is partly crystallised if its cations' strongest Bragg peak is over half a perfect crystal's. Glassy ones have 0.15 to 0.4 of it, and some lie between.", "The hybrid's gaps of these glasses can miss those of real films by about 2 eV either way. Silica's is 9.9 eV against a measured 8.9 (Afanas'ev and Stesmans, 2000).", "The quick quench leaves defects in some films, such as molecules of water, or silicon with under four anions."], "percent_of_stacks_with_a_gap": 100.0, "channel_gap_ev": 2.09, "values": {"electron_barrier_ev": 3.421, "hole_barrier_ev": 0.895, "insulator_gap_ev": 6.406, "density_g_cm3": 5.107, "optical_permittivity": 3.511}, "standard_errors_of_sampling": {"electron_barrier_ev": 0.084, "hole_barrier_ev": 0.081, "insulator_gap_ev": 0.023, "density_g_cm3": 0.057, "optical_permittivity": 0.022}, "standard_deviation_between_stacks_ev": 0.314, "with_the_glass_edges_from": {"r2scan": {"electron_barrier_ev": 2.635, "hole_barrier_ev": -0.239}, "hse06": {"electron_barrier_ev": 3.088, "hole_barrier_ev": 0.462}, "dielectric_dependent_pbe0_at_rest": {"electron_barrier_ev": 3.551, "hole_barrier_ev": 1.065}}, "partly_crystallised_but_counted_with_the_rest": {"stacks": "0 of 16", "cells_of_the_glass": "0 of 6"}, "estimate_for_four_sheets": {"how": "No such stack was calculated. Four free sheets' edges are placed by the potentials at their outermost sheet's atoms, in the monolayer's line-up. They are from a 6×6 k-mesh, which can widen the gap by about 0.1 eV.", "electron_barrier_ev": 3.456, "hole_barrier_ev": 1.276, "channel_gap_ev": 1.674}, "definitions": "The barrier for holes is the channel's valence edge less the insulator's, and that for electrons is the insulator's conduction edge less the channel's. By our own rule, the glass's valence edge passes over one filled level for every 20 anions, which in oxides usually puts it 0.2 to 0.7 eV under the highest, and with nitrogen can put it further. Its conduction edge passes over up to as many empty levels that are spread over fewer than ten atoms.", "run_times": ["r²SCAN and HSE06 on the channel in our DFT code, 2 runs (3 to 12 atoms): 22 to 28 s each on 16 vCPUs (AMD EPYC, Intel Xeon).", "melt, quench and vibrations of the glass with PET-MAD, 6 runs (100 atoms): 2,052 to 2,520 s each on 4 vCPUs (AMD EPYC).", "r²SCAN relaxation of the glass in our DFT code, 6 runs (100 atoms): 241 to 827 s each on 16 vCPUs (AMD EPYC).", "levels of the glass in our DFT code, once with HSE06 and twice with dielectric-dependent PBE0, 6 runs (100 atoms): 228 to 467 s each on 16 vCPUs (AMD EPYC).", "melt and quench of the film with PET-MAD, 16 runs (127 atoms): 1,413 to 3,578 s each on 4 vCPUs (AMD EPYC).", "relaxation of the sheet on the film with PET-MAD and D3, 16 runs (163 atoms): 256 to 746 s each on 4 vCPUs (AMD EPYC, Intel Xeon).", "r²SCAN+rVV10 relaxation of the stack in our DFT code, 16 runs (163 atoms): 65 to 200 s each on 16 vCPUs (AMD EPYC)."]}